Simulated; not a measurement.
{"formula": "KTl(CN)4", "space_group": "I4_1/a", "property": "phonon spectrum", "method": {"name": "harmonic phonons by finite displacements in r²SCAN", "program": "The DFT code for the forces and phonopy 4.13 for the interpolation, with our own scripts for the force constants and sums", "known_error": "In our tests of r²SCAN on insulators without moments, the highest optical frequency at Γ, without any longitudinal shift, was typically 1.3% from the measured one (91 crystals) and the entropy at 298 K 1.2% (62), with nine in ten within about 6 and 4%, but one soft polar mode was 30% too low."}, "notes": ["The force constants are from frozen waves at 4 distinct wavevectors, on a superlattice that is at least 14 Å across.", "The LO–TO splitting is from Born charges and ε∞ found by perturbation theory with r²SCAN.", "The sums over the modes are given whether or not the crystal survives to each temperature, and leave out anharmonicity and thermal expansion.", "An instability between the calculated wavevectors could be missed, as could a weak one to a uniform strain.", "The Debye temperature is that of a Debye spectrum with the same mean frequency, and can lie far from the usual one, which rests on the sound waves.", "The dispersion's lines are in the reciprocal axes of the conventional cell, and run from Γ up to the wave that doubles the primitive cell. A point with * is interpolated, which is least sure for the lowest branches, and can make a real mode imaginary. At ζ = 0 the longitudinal modes have their shift for that direction.", "Wavevectors q are in the reciprocal axes of the conventional cell.", "The vibrations are calculated without spin–orbit coupling, which can shift them with such heavy atoms.", "The remaining notes are on the crystal's structure and ground state.", "The gap in r²SCAN is typically 20 to 30% too narrow, by our tests."], "caution": "Some of these results are doubtful; see the notes after them.", "structure": {"origin_choice": 2, "cell": {"a": 7.484, "c": 14.771}, "sites": [["K", "4a", 0, 0.25, 0.125], ["Tl", "4b", 0, 0.25, 0.625], ["C", "16f", 0.1537, 0.0653, 0.7105], ["N", "16f", 0.2179, 0.0149, 0.0053]], "relaxed_in": "r²SCAN", "starting_structure": "a measured one from the Crystallography Open Database"}, "values": {"has_imaginary_modes": null, "highest_frequency_cm-1": 2243, "optical_frequencies_at_gamma_cm-1": [46, 46, 50, 56, 58, 58, 61, 62, 78, 81, 81, 81, 81, 105, 105, 106, 108, 108, 118, 127, 134, 149, 150, 151, 151, 236, 237, 237, 245, 245, 253, 264, 268, 268, 275, 277, 277, 287, 289, 295, 301, 341, 345, 349, 349, 350, 351, 353, 353, 2239, 2239, 2239, 2240, 2240, 2240, 2240, 2243], "frequencies_at_zone_boundary_cm-1": {"q = (0, 0, 1)": [18, 18, 30, 30, 42, 42, 56, 56, 58, 58, 60, 60, 85, 85, 90, 90, 105, 105, 113, 113, 122, 122, 137, 137, 148, 148, 152, 152, 231, 231, 242, 242, 248, 248, 264, 264, 274, 274, 282, 282, 290, 290, 298, 298, 343, 343, 349, 349, 354, 354, 358, 358, 2239, 2239, 2239, 2239, 2240, 2240, 2242, 2242], "q = (1/2, 0, 1/2)": [19, 26, 35, 38, 42, 42, 52, 56, 65, 70, 71, 74, 78, 80, 86, 92, 103, 110, 113, 117, 125, 125, 133, 135, 140, 141, 147, 148, 237, 237, 238, 242, 245, 250, 266, 269, 271, 275, 276, 283, 290, 293, 294, 298, 340, 345, 349, 351, 351, 353, 353, 359, 2239, 2239, 2239, 2240, 2240, 2240, 2241, 2242], "q = (1/2, 1/2, 0)": [28, 28, 33, 33, 37, 37, 58, 58, 73, 73, 78, 78, 81, 81, 103, 103, 107, 107, 116, 116, 123, 123, 129, 129, 131, 131, 142, 142, 239, 239, 241, 241, 244, 244, 269, 269, 275, 275, 280, 280, 292, 292, 294, 294, 342, 342, 349, 349, 353, 353, 355, 355, 2239, 2239, 2239, 2239, 2240, 2240, 2242, 2242]}, "dispersion_cm-1": {"(ζ, 0, 0)": {"ζ = 0": [0, 0, 0, 46, 46, 50, 56, 58, 59, 61, 62, 78, 81, 81, 81, 90, 105, 106, 108, 108, 118, 127, 134, 145, 149, 150, 151, 151, 236, 237, 237, 245, 245, 253, 264, 268, 268, 275, 277, 281, 287, 289, 295, 301, 341, 345, 349, 350, 351, 353, 353, 362, 2239, 2239, 2239, 2240, 2240, 2240, 2240, 2243], "ζ = 1/2*": [19, 27, 33, 36, 40, 47, 50, 58, 59, 69, 70, 73, 75, 85, 89, 99, 101, 106, 112, 115, 124, 130, 130, 135, 143, 143, 147, 147, 236, 237, 239, 242, 245, 249, 266, 268, 272, 275, 276, 283, 290, 293, 294, 298, 341, 345, 349, 350, 351, 353, 354, 359, 2239, 2239, 2239, 2239, 2240, 2240, 2241, 2242], "ζ = 1": [18, 18, 30, 30, 42, 42, 56, 56, 58, 58, 60, 60, 85, 85, 90, 90, 105, 105, 113, 113, 122, 122, 137, 137, 148, 148, 152, 152, 231, 231, 242, 242, 248, 248, 264, 264, 274, 274, 282, 282, 290, 290, 298, 298, 343, 343, 349, 349, 354, 354, 358, 358, 2239, 2239, 2239, 2239, 2240, 2240, 2242, 2242]}, "(ζ, ζ, 0)": {"ζ = 0": [0, 0, 0, 46, 46, 50, 56, 58, 59, 61, 62, 78, 81, 81, 81, 90, 105, 106, 108, 108, 118, 127, 134, 145, 149, 150, 151, 151, 236, 237, 237, 245, 245, 253, 264, 268, 268, 275, 277, 281, 287, 289, 295, 301, 341, 345, 349, 350, 351, 353, 353, 362, 2239, 2239, 2239, 2240, 2240, 2240, 2240, 2243], "ζ = 1/4*": [18, 19, 32, 41, 42, 43, 54, 61, 63, 67, 69, 74, 79, 83, 90, 96, 103, 109, 109, 117, 118, 125, 129, 138, 140, 146, 146, 147, 236, 237, 239, 243, 245, 251, 267, 270, 271, 274, 278, 281, 289, 291, 294, 299, 341, 345, 349, 350, 352, 352, 353, 360, 2239, 2239, 2239, 2239, 2240, 2240, 2241, 2242], "ζ = 1/2": [28, 28, 33, 33, 37, 37, 58, 58, 73, 73, 78, 78, 81, 81, 103, 103, 107, 107, 116, 116, 123, 123, 129, 129, 131, 131, 142, 142, 239, 239, 241, 241, 244, 244, 269, 269, 275, 275, 280, 280, 292, 292, 294, 294, 342, 342, 349, 349, 353, 353, 355, 355, 2239, 2239, 2239, 2239, 2240, 2240, 2242, 2242]}, "(0, 0, ζ)": {"ζ = 0": [0, 0, 0, 46, 46, 50, 56, 58, 58, 61, 71, 81, 81, 81, 81, 105, 105, 106, 108, 108, 109, 118, 127, 143, 149, 150, 151, 151, 236, 237, 237, 245, 245, 253, 268, 268, 272, 275, 277, 277, 287, 289, 295, 301, 341, 345, 349, 349, 351, 353, 353, 363, 2239, 2239, 2239, 2240, 2240, 2240, 2240, 2243], "ζ = 1/2*": [15, 15, 26, 37, 37, 48, 58, 58, 58, 60, 67, 67, 77, 84, 84, 102, 104, 104, 109, 116, 116, 117, 130, 144, 145, 150, 152, 152, 234, 234, 237, 247, 247, 249, 266, 266, 272, 275, 280, 280, 288, 290, 296, 300, 342, 345, 349, 349, 353, 353, 353, 362, 2239, 2239, 2239, 2240, 2240, 2240, 2241, 2242], "ζ = 1": [18, 18, 30, 30, 42, 42, 56, 56, 58, 58, 60, 60, 85, 85, 90, 90, 105, 105, 113, 113, 122, 122, 137, 137, 148, 148, 152, 152, 231, 231, 242, 242, 248, 248, 264, 264, 274, 274, 282, 282, 290, 290, 298, 298, 343, 343, 349, 349, 354, 354, 358, 358, 2239, 2239, 2239, 2239, 2240, 2240, 2242, 2242]}}, "density_of_states": {"bin_width_cm-1": 200, "percent_of_modes": [47, 40, 0, 0, 0, 0, 0, 0, 0, 0, 0, 13]}, "mean_frequency_cm-1": 457, "mean_frequency_by_element_cm-1": {"K": 84, "Tl": 78, "C": 625, "N": 478}, "debye_temperature_of_the_mean_frequency_K": 878, "widest_gap_cm-1": 1876, "branch_groups": [{"branches": 28, "range_cm-1": [0, 152], "kinetic_energy_percent": {"N": 46, "K": 21, "Tl": 19, "C": 14}}, {"branches": 6, "range_cm-1": [231, 253], "kinetic_energy_percent": {"C": 72, "N": 28}}, {"branches": 10, "range_cm-1": [264, 301], "kinetic_energy_percent": {"C": 75, "N": 21}}, {"branches": 8, "range_cm-1": [340, 363], "kinetic_energy_percent": {"N": 48, "C": 47}}, {"branches": 8, "range_cm-1": [2239, 2243], "kinetic_energy_percent": {"C": 57, "N": 43}}], "zero_point_energy_meV_per_atom": 85.1, "vibrational_free_energy_meV_per_atom": {"50 K": 84, "100 K": 79, "200 K": 61, "298 K": 33, "600 K": -88, "1000 K": -301}, "vibrational_entropy_J_per_K_mol_atoms": {"50 K": 5.4, "100 K": 12.2, "200 K": 23.1, "298 K": 30.7, "600 K": 45.2, "1000 K": 56.6}, "isochoric_heat_capacity_J_per_K_mol_atoms": {"50 K": 7.3, "100 K": 12.8, "200 K": 18.1, "298 K": 19.9, "600 K": 21.6, "1000 K": 22.9}, "isochoric_specific_heat_at_298_K_J_per_g_K": 0.572, "mean_on_site_force_constant_N_per_m": {"K": 18, "Tl": 185, "C": 710, "N": 630}, "rms_displacement_along_one_axis_at_298_K_Å": null, "rms_displacement_along_one_axis_at_0_K_Å": null, "rms_displacement_by_axis_at_298_K_Å": null}, "ground_state": {"method": "r²SCAN", "program": "dft", "energy_above_hull_meV_per_atom": 493, "magnetic_order": "none"}, "notes_on_the_results": {"notes": ["The optical frequencies at Γ are without the shift of the longitudinal modes, which takes none above the highest.", "The zone's boundary is listed only where a wave doubles the cell. The softest mode there has 45% of its kinetic energy on Tl, 28% on N, 15% on C and 12% on K, and moves the atoms mostly perpendicular to c. N moves furthest.", "A mode at Γ or on the zone's boundary is too soft, beside the calculation's noise, to be sure of its frequency or that it's real, so the displacements are unsettled and may be far off, and the sums at 50 to 200 K are less sure than the rest."]}, "run_times": {"this_property": ["r²SCAN single point (20 atoms, 4×4×4 k-mesh): 20 s on 4 vCPUs (Intel Xeon).", "r²SCAN single point, 69 runs: from 10 s (20 atoms, 4×4×4 k-mesh) to 46 s (40 atoms, 32 k-points) on 16 vCPUs, summing to 31 min.", "r²SCAN DFPT permittivity and Born charges with their ground state (20 atoms, 3×3×3 k-mesh, further k-points of its own for the field's response): 19 s on 16 vCPUs (Intel Xeon).", "phonopy, phonon spectrum and thermal properties from given force constants (20 atoms): 6 s on 4 vCPUs (AMD EPYC).", "phonopy, phonon density of states from given force constants (20 atoms): 3 s on 4 vCPUs (AMD EPYC).", "phonopy, phonon dispersion from given force constants (20 atoms): 2 s on 4 vCPUs (AMD EPYC).", "Together these used 8.3 vCPU-hours."]}}